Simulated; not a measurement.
{"formula": "LaYbO3", "space_group": "Pnma", "property": "dielectric response", "method": {"name": "r²SCAN finite displacements for the vibrations and the Born charges, by forces and Berry phases, and HSE06 perturbation theory for the electronic permittivity, at 0 K, in its magnetic order", "program": "dft", "known_error": "In our tests of this method on magnetic insulators in which HSE06 gave a value, most of them with a U, the electronic permittivity was typically 5% from the measured one (12 crystals, whose mean errors reached 10%), and the static one typically 7% (15, many measured at room temperature, whose mean errors reached 21%)."}, "notes": ["Perturbation theory here doesn't take r²SCAN with spin, so the electronic permittivity is HSE06's, on the same structure.", "The indices and the reflectance, at normal incidence, hold well below the gap and above the vibrations, and the polarisability is by Clausius and Mossotti's relation. A single permittivity is a mean over directions, and the single index and the reflectance follow from the mean electronic permittivity. The principal indices are listed lowest first, and the birefringence is their spread.", "Tensors have x along a and y in the plane of a and b, and a Born tensor is that of the atom at its site's listed position, with a row for each direction of the field. An element's sites are numbered in the structure's order.", "The listed frequencies are harmonic, at Γ and transverse, with each degenerate set given once. Stability away from Γ wasn't calculated.", "The values leave out spin–orbit coupling.", "The remaining notes are on the crystal's structure and ground state.", "r²SCAN binds trivalent Yb too weakly, by about 0.6 eV for each Yb atom beyond its usual error, and divalent YbCl₂ by 0.4, in our tests against measurement. It also puts Yb's filled 4f levels too high, which narrows the gap of a compound of divalent Yb or closes it.", "Beside the open 4f shell of trivalent Ce, Eu or Yb, the gap in r²SCAN usually opens at the 4f levels, and was 4 to 8 times too narrow in our tests on five oxides.", "With spin–orbit coupling a gap in r²SCAN is usually too narrow, so it needn't be nearer the real one than the gap without.", "r²SCAN can choose the wrong magnetic order, or give one to a crystal that really has none."], "caution": "Some of these results are doubtful; see the notes after them.", "structure": {"cell": {"a": 6.016, "b": 8.407, "c": 5.834}, "sites": [["La", "4c", 0.0491, 0.25, 0.4845], ["Yb", "4a", 0, 0, 0], ["O", "4c", 0.4452, 0.25, 0.6224], ["O", "8d", 0.1975, 0.5658, 0.6967]], "relaxed_in": "r²SCAN", "starting_structure": "a calculated one from the Materials Project"}, "values": {"static_permittivity": 29.6, "electronic_permittivity": 4.08, "ionic_permittivity": 25.6, "refractive_index": 2.02, "principal_refractive_indices": [1.99, 2.03, 2.042], "birefringence": 0.052, "reflectance_below_the_gap": 0.114, "electronic_polarisability_Å3_per_formula_unit": 8.93, "static_permittivity_tensor": [[25.8, 0, 0], [0, 34.7, 0], [0, 0, 28.4]], "electronic_permittivity_tensor": [[4.12, 0, 0], [0, 3.96, 0], [0, 0, 4.17]], "born_charges_e": [{"site": "La", "mean": 4.17, "tensor": [[4.3, 0, 0.19], [0, 3.78, 0], [0.35, 0, 4.41]]}, {"site": "Yb", "mean": 3.75, "tensor": [[3.76, -0.18, 0.16], [-0.14, 3.69, 0.2], [0.11, 0.14, 3.81]]}, {"site": "O1", "mean": -2.66, "tensor": [[-2.31, 0, -0.44], [0, -2.89, 0], [-0.48, 0, -2.8]]}, {"site": "O2", "mean": -2.63, "tensor": [[-2.88, 0.27, 0.3], [0.31, -2.29, 0.13], [0.3, 0.1, -2.71]]}], "infrared_active_frequencies_cm-1": [78, 83, 88, 114, 127, 137, 143, 154, 166, 198, 202, 207, 219, 226, 242, 294, 299, 325, 338, 424, 436, 438, 445, 465, 482], "permittivity_that_each_adds": [0.74, 4.81, 0.42, 1.56, 3.06, 1.6, 0.29, 0.32, 1.19, 0.74, 1.45, 0.48, 1.14, 3.18, 0.18, 0.0, 1.77, 1.52, 0.28, 0.17, 0.01, 0.04, 0.41, 0.06, 0.11], "other_optical_frequencies_cm-1": [75, 101, 103, 106, 110, 111, 112, 119, 146, 165, 168, 179, 202, 245, 254, 264, 297, 309, 332, 361, 375, 381, 398, 400, 438, 452, 461, 466, 486, 559, 610, 611], "highest_polar_longitudinal_frequency_cm-1": 612}, "measured": ["The measured static permittivity is about 26, at room temperature (quoted by Wikipedia).", "A static permittivity can change greatly with temperature where a phonon is soft.", "Measured: static permittivity 26 (polycrystal, 97% dense, 295 K, microwave).", "Measured: static permittivity 26 (ceramic, at 7 GHz)."], "ground_state": {"method": "r²SCAN", "program": "dft", "energy_above_hull_meV_per_atom": 0, "magnetic_order": "ferromagnetic", "kind_of_order_is_decided_in_this_method": false}, "notes_on_the_results": {"notes": ["Of the 25.6 that the ions add to the mean permittivity, 4.81 comes from the vibration at 83 cm⁻¹ (kinetic energy 47% Yb, 41% O and 11% La), 3.18 from that at 226 cm⁻¹ (69% O, 19% Yb and 12% La) and 3.06 from that at 127 cm⁻¹ (45% La, 32% Yb and 23% O). The lowest vibration that adds 0.1 or more is at 78 cm⁻¹ (52% La and 42% Yb), and adds 0.74. The polar vibrations' mean frequency, weighted by what each adds and taken over inverse squares, is 129 cm⁻¹.", "The lowest optical vibration's kinetic energy is 45% Yb, 33% La and 22% O, and the highest one's 100% O.", "Where the gap without exact exchange is narrow or closed, as it is here, HSE06's electronic permittivity can be far off.", "The structure's symmetry forbids piezoelectricity.", "For comparison, the crystal was relaxed again and calculated wholly in PBEsol, with a U of 5.4 eV on Yb. Its volume there is 1.9% smaller. Its gap on the k-mesh is then 2.03 eV. That gives a mean electronic permittivity of 4.81 and a static one of 31.9, with the lowest vibration at 72 cm⁻¹. That relaxation, and any run in PBEsol with phonons or Berry phases, count in this record's times, but not in its values.", "The remaining notes are on the crystal's structure and ground state.", "The magnetic order is undecided, since the lowest states are too close to rank with confidence.", "The gap depends on the order: in r²SCAN and on the same k-points, another state, with opposed spins and no net moment, has a gap that is 0.10 eV wider."]}, "run_times": {"this_property": ["r²SCAN finite-difference Γ-point phonons with their ground state (20 atoms, 144 k-points, spin-polarised): 61 min on 16 vCPUs (Intel Xeon).", "r²SCAN single point with Berry-phase polarisation, 16 runs (20 atoms, 210 k-points, spin-polarised): 11 to 35 min each on 16 vCPUs (Intel Xeon), summing to 4.5 h.", "r²SCAN single point with Berry-phase polarisation, 2 runs (20 atoms, 210 k-points, spin-polarised): 9.9 to 11 min each on 32 vCPUs (Intel Xeon).", "HSE06 single point (20 atoms, 36 k-points, spin-polarised): 21 min on 16 vCPUs (Intel Xeon).", "HSE06 DFPT permittivity and Born charges with their ground state, with its SCF unconverged (20 atoms, 36 k-points, spin-polarised): 2.4 min on 32 vCPUs (Intel Xeon).", "HSE06 DFPT permittivity and Born charges with their ground state (20 atoms, 36 k-points, spin-polarised): 61 min on 32 vCPUs (Intel Xeon).", "PBEsol+U single point, 4 runs (20 atoms, spin-polarised): from 18 s (24 k-points, light settings) to 1.7 min (36 k-points) on 4 vCPUs (AMD EPYC), summing to 3.4 min.", "PBEsol+U single point (20 atoms, 150 k-points, spin-polarised): 41 s on 16 vCPUs (AMD EPYC).", "PBEsol+U search for the lowest filling of the orbitals, 2 runs (20 atoms, 8 k-points, spin-polarised, light settings): 20 s to 3.5 min each on 4 vCPUs (AMD EPYC).", "PBEsol+U relaxation (20 atoms, 36 k-points, spin-polarised, 7 steps): 97 s on 16 vCPUs (AMD EPYC).", "PBEsol+U single point with band energies, 2 runs (20 atoms, 150 k-points, spin-polarised): 57 s (bands at 11 k-points) and 67 s (bands at 72 k-points) on 16 vCPUs (AMD EPYC).", "PBEsol+U DFPT Γ-point phonons, permittivity and Born charges with their ground state (20 atoms, 72 k-points, spin-polarised): 63 min on 16 vCPUs (Intel Xeon).", "Together these used 158 vCPU-hours."]}}